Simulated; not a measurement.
{"series": "Guests put into the same voids of amorphous WSi₂, in which only the guest changes", "guest": "Y", "host": "amorphous WSi₂", "what": "One extra Y atom, put in turn into each cell's roomiest void and the roomiest that lies 4.5 Å or more from that, and the lowest way that was found out of the place in which it comes to rest. That can be the site of a host atom, which it has pushed away. These are single hops, often uphill or with neighbours moving too, and not a path across the film.", "method": "Plane-wave PAW DFT in our DFT code, in neutral cells at the host's own lattice, with a Gaussian smearing of 0.1 eV and no vibrational terms. r²SCAN relaxed the atoms to about 0.025 eV/Å, and ran climbing-image elastic bands to 0.06, at the one k-point (¼, ¼, ¼) and without the program's default test that a top has only one unstable direction. Its energies are single points with a search for lower electronic states, on a shifted 2×2×2 mesh, with a smooth cutoff centred on 510 eV, and are extrapolated to no smearing. PBEsol and RPBE have the same structures, scaled to the host's volume in that functional, with no relaxation or search of their own, so a very low barrier can come out negative. They start from r²SCAN's state, or for a foreign guest from V to Ni afresh, with a moment on it.", "search": "The learned potential PET-MAD-S 1.6 let the guest fall, up to six times, to any lower state that it found within 2 Å or behind a barrier under 0.3 eV. It then pulled it in up to 16 directions until it rested in a well 2 Å or more away, and relaxed up to six of those paths. r²SCAN ran up to four of the lowest. From r²SCAN's start, another learned potential then made bands to up to 32 points around the guest, and r²SCAN ran up to three of the lowest. Where r²SCAN met a lower start, both searches proposed again from there, for up to six rounds in all. r²SCAN's lowest band from the last start that moves the guest 1.8 Å or more is given, with any that ends in a well preferred.", "definitions": "The solution energy is the cell's with the guest, less the host's and that of an atom of the guest's element. Where the host relaxed to a lower state once the guest was taken out, that state is the reference (host_settled_by_eV). The barrier is the path's top over its start, and the top over the element is the sum of those two. Any settling of the glass along the path counts in its top and end. Where the guest's resting place includes the chief moves of a still lower state, which the same cell reached once a guest was taken out in another run, that one is the reference (host_settled_in_another_run_by_eV). An element's reference is its crystal, relaxed in each functional: hexagonal close-packed Y (μB an atom: 0.7 in r²SCAN, though the real metal is no magnet). A rate is (kT/h) exp(−barrier/kT), with that prefactor assumed, for a guest that is already at the start. It ignores the hop back, and so is no rate of diffusion. Neighbours lie within 0.45 Å of the sum of the two covalent radii. Charges and volumes are Bader's, and are null where the program warned of unstable basins at or beside the guest, and for Be, whose charges proved erratic. Moments are Hirshfeld's, and in a host that is otherwise no magnet a small one on the cell alone may be an artefact. atoms_near lists those within 3.6 Å of the guest, by their x, y and z from it in Å. band is at the one k-point, and gives each image's distance of the guest from its start in Å, and its energy in eV. Of the other bands, an unfinished one was usually stopped as too high, so its top is no saddle, and one to no well ends under 0.05 eV below its top. band's_warnings are the program's own codes. estimated_change_at_a_relaxed_volume_eV comes from the pressures and the bulk modulus, and isn't included in any value.", "lab_check": "This missed its check. It rests on three loose measurements of Cu's activation energy, with a mark of 25% on average. The last probably includes the energy of solution, and our mean top over the element is 58% under it. We found no value that we could use for amorphous Ta–N, Ta–Si–N, Ti–Si–N, W–N or a carbide. In 32 scored cases in metallic glasses the same barrier was on average 53% off, and too low in all. So these single hops' barriers and rates shouldn't be taken for those of long-range diffusion. No solution energy was checked.", "known_errors": "Sites differ, so in nitrides and carbides a case's mean solution energy has a standard error of about 0.24 eV (34% of its typical size), and its mean barrier one of 0.23 eV (18%). In other hosts those are 0.16 eV (26%) and 0.18 eV (16%). A missed path leaves a barrier too high, and a missed site leaves a solution energy too high and usually its barrier too low. A settling of the glass that no run exposed counts as binding, and leaves a solution energy too low. The later rounds of the search lowered the first round's top by over 0.1 eV in 161 of 791 voids. In 5% of hops the motion across the top is chiefly the host's, so the barrier of the guest's own step may differ. In 15 cases, a search twice as hard from another seed moved 90 solution energies by a mean of 0.24 eV (31% of their mean size): 22 down and 14 up by over 0.1 eV, and at worst by 2.0. It moved 88 barriers by a mean of 0.29 eV (22% of their mean size): 22 down and 24 up by over 0.1 eV, and at worst by 2.5. It moved those 15 cases' mean barriers by a mean of 0.16 eV (12% of their mean size). Going from the one k-point to the mesh moved 1309 barriers of voids and vacancies by a mean of 0.05 eV (5% of their mean size), and a 3×3×3 mesh then moved 16 voids' barriers by a mean of 0.02 eV (1% of their mean size). VASP's r²SCAN, on the same structures, differed from 23 barriers by a mean of 0.005 eV (0.5% of their mean size). The test of a top's order left 13 voids' barriers unchanged, 12 of them in metallic glasses. Three more, in trial cells of nitrides, gave no comparison, as the repeat found a lower start. No larger cell was tried.", "the_host": {"cells": "3 periodic cells with no surface, chosen from four or five for a low energy and no strong Bragg peak, though so small a cell can be partly ordered or demixed. Learned potentials quenched them from the melt (NEP89, under 1 GPa, at about 2 and 10 K/ps). The learned PET-MAD-S 1.6 annealed each briefly and kept whichever of 580 or more local disturbances, swaps of unlike atoms among them, lowered it, and r²SCAN relaxed it to about zero stress. Such a glass can still settle further, and a deposited film can be more porous, less pure or crystalline.", "atoms_in_a_cell": {"Si": 72, "W": 36}, "in_r²SCAN_without_spin": {"density_g_cm3": 9.02, "one_cell's_rough_bulk_modulus_GPa": 180, "states_at_the_Fermi_level_per_eV_and_atom": 0.32, "mean_Bader_charges_e": {"Si": -0.1, "W": 0.2}}}, "over_the_voids": {"solution_energy_eV": {"count": 6, "mean": {"r²SCAN": -1.15, "PBEsol": -1.34, "RPBE": -1.06}, "r²SCAN's_range": [-1.7, -0.15], "r²SCAN's_standard_error": 0.23, "methods'_agreement_beyond_0.05_eV": {"on_each_member's_sign": {"agree": 6, "disagree": 0}, "on_each_pair's_order": {"agree": 13, "disagree": 1, "too_close_to_tell": 1}}}, "barrier_eV": {"count": 6, "mean": {"r²SCAN": 1.75, "PBEsol": 1.7, "RPBE": 1.56}, "r²SCAN's_range": [0.88, 2.59], "r²SCAN's_standard_error": 0.25, "methods'_agreement_beyond_0.05_eV": {"on_each_member's_sign": {"agree": 6, "disagree": 0}, "on_each_pair's_order": {"agree": 12, "disagree": 2, "too_close_to_tell": 1}}}, "top_over_the_element_eV": {"count": 6, "mean": {"r²SCAN": 0.6, "PBEsol": 0.36, "RPBE": 0.5}, "r²SCAN's_range": [2.44], "r²SCAN's_standard_error": 0.45, "methods'_agreement_beyond_0.05_eV": {"on_each_member's_sign": {"agree": 4, "disagree": 1, "too_close_to_tell": 1}, "on_each_pair's_order": {"agree": 14, "disagree": 0, "too_close_to_tell": 1}}}}, "voids": [{"cell": 1, "solution_energy_eV": {"r²SCAN": -0.9, "PBEsol": -0.83, "RPBE": -0.76}, "barrier_eV": {"r²SCAN": 1.84, "PBEsol": 2.1, "RPBE": 1.91}, "top_over_the_element_eV": {"r²SCAN": 0.94, "PBEsol": 1.27, "RPBE": 1.15}, "end_over_start_eV": {"r²SCAN": 1.76, "PBEsol": 1.67, "RPBE": 1.59}, "log10_of_the_hop's_rate_per_s": {"100 °C": {"r²SCAN": -12.0, "PBEsol": -15.4, "RPBE": -12.9, "spread": 3.4}, "400 °C": {"r²SCAN": -0.6, "PBEsol": -2.5, "RPBE": -1.1, "spread": 1.9}}, "in_r²SCAN": {"start's_distance_from_the_void_Å": 0.5, "at_the_start": {"neighbours": {"Si": {"count": 9, "shortest_Å": 2.61, "mean_Å": 2.82}, "W": {"count": 6, "shortest_Å": 3.08, "mean_Å": 3.23}}, "charge_e": 1.51, "volume_Å³": 12.8, "moment_μB": 0.0, "atoms_near": "Si -0.69 -0.41 -2.49; Si 1.81 -1.17 1.54; Si -2.34 -1.15 0.68; Si 1.20 2.47 -0.30; Si 0.99 -2.65 -0.43; Si 0.01 1.87 2.24; Si -0.82 -0.52 2.77; Si 1.65 0.34 -2.44; Si -1.22 2.72 0.09; W 2.43 1.21 1.45; W -0.27 2.10 -2.34; W -2.42 1.16 1.67; W -1.47 -2.49 -1.36; W 3.08 -0.96 -0.77; W -0.16 -2.75 2.11"}, "host_atoms_displaced_over_1_Å_at_the_start": {"Si": 3}, "rise_in_the_cell's_pressure_on_insertion_GPa": 3.12, "estimated_change_at_a_relaxed_volume_eV": {"solution_energy": -0.27, "barrier": -0.17}, "at_the_top": {"neighbours": {"Si": {"count": 9, "shortest_Å": 2.69, "mean_Å": 3.01}, "W": {"count": 5, "shortest_Å": 2.95, "mean_Å": 3.27}}, "charge_e": 1.58, "volume_Å³": 14.1, "moment_μB": 0.0}, "moving_most_across_the_top": "the guest", "at_the_end": {"neighbours": {"Si": {"count": 9, "shortest_Å": 2.79, "mean_Å": 2.99}, "W": {"count": 7, "shortest_Å": 2.88, "mean_Å": 3.39}}, "charge_e": 1.59, "volume_Å³": 14.2, "moment_μB": 0.0}, "jump_Å": 2.31, "neighbours_left_behind": 6, "other_atoms_that_moved_over_1_Å": ["Si 2.2", "Si 1.7", "Si 1.5", "Si 1.1", "Si 1.1", "W 1.0"], "band": [[0.0, 0.0], [0.1, 0.2], [0.1, 0.49], [0.2, 0.56], [0.2, 0.43], [0.4, 1.2], [1.1, 1.71], [1.9, 1.54], [1.9, 1.6], [2.2, 1.65], [2.3, 1.54]], "band's_warnings": ["neb_end_point"], "other_bands'_tops_eV": ["2.06", "1.80 (to no well)", "2.13 (unfinished)", "2.22 (unfinished)", "2.48 (unfinished)"], "moved_with_spin": false, "rise_in_the_cell's_pressure_from_start_to_top_GPa": 0.89}}, {"cell": 1, "doubts": ["Some of these results are doubtful; see the notes after them."], "solution_energy_eV": {"r²SCAN": -0.15, "PBEsol": -0.56, "RPBE": -0.24}, "barrier_eV": {"r²SCAN": 2.59, "PBEsol": 2.37, "RPBE": 2.15}, "top_over_the_element_eV": {"r²SCAN": 2.44, "PBEsol": 1.81, "RPBE": 1.91}, "end_over_start_eV": {"r²SCAN": 1.4, "PBEsol": 1.04, "RPBE": 1.0}, "log10_of_the_hop's_rate_per_s": {"100 °C": {"r²SCAN": -22.1, "PBEsol": -19.1, "RPBE": -16.2, "spread": 5.9}, "400 °C": {"r²SCAN": -6.2, "PBEsol": -4.6, "RPBE": -3.0, "spread": 3.2}}, "host_settled_in_another_run_by_eV": {"r²SCAN": 0.21}, "in_r²SCAN": {"start's_distance_from_the_void_Å": 1.7, "at_the_start": {"neighbours": {"Si": {"count": 9, "shortest_Å": 2.73, "mean_Å": 3.02}, "W": {"count": 7, "shortest_Å": 3.12, "mean_Å": 3.4}}, "charge_e": 1.6, "volume_Å³": 14.2, "moment_μB": 0.0, "atoms_near": "Si -1.51 -2.26 -0.27; Si 2.61 -0.57 -0.64; Si -2.24 0.14 1.83; Si 2.29 1.52 0.97; Si 1.04 -2.12 -1.77; Si -0.70 2.01 2.18; W -0.56 2.15 -2.19; W 0.33 3.10 0.15; Si 0.58 -1.80 2.65; Si 1.15 0.50 -3.07; Si -2.79 0.60 -1.75; W -2.57 2.21 0.21; W -1.01 -0.86 -3.20; W 2.36 2.12 -1.52; W 0.68 -3.45 0.65"}, "host_atoms_displaced_over_1_Å_at_the_start": {"Si": 7, "W": 1}, "rise_in_the_cell's_pressure_on_insertion_GPa": 1.91, "estimated_change_at_a_relaxed_volume_eV": {"solution_energy": -0.13, "barrier": -0.17}, "at_the_top": {"neighbours": {"Si": {"count": 9, "shortest_Å": 2.59, "mean_Å": 2.98}, "W": {"count": 7, "shortest_Å": 2.85, "mean_Å": 3.34}}, "charge_e": 1.52, "volume_Å³": 13.9, "moment_μB": 0.0, "atoms_near": "Si 1.01 0.28 2.37; Si -1.32 2.02 -1.23; Si 0.19 -1.97 -2.03; W 0.69 0.44 -2.73; Si -1.97 -2.01 -0.62; W -2.02 -0.69 2.11; Si 0.30 -2.19 2.07; Si 2.66 -0.77 -1.28; Si -2.51 1.61 0.95; Si -0.85 1.56 2.62; W 2.59 -1.37 1.27; Si -1.92 -0.01 -2.78; W -3.34 0.12 -0.71; W 0.08 -3.51 -0.06"}, "moving_most_across_the_top": "Si, 2.6 Å from the guest", "at_the_end": {"neighbours": {"Si": {"count": 8, "shortest_Å": 2.76, "mean_Å": 2.94}, "W": {"count": 7, "shortest_Å": 2.93, "mean_Å": 3.34}}, "charge_e": 1.55, "volume_Å³": 13.9, "moment_μB": 0.0}, "jump_Å": 2.1, "neighbours_left_behind": 8, "other_atoms_that_moved_over_1_Å": ["Si 3.2"], "band": [[0.0, 0.0], [0.1, 0.3], [0.2, 0.32], [0.3, 0.71], [0.8, 1.48], [1.8, 2.1], [2.1, 2.36], [2.3, 2.52], [2.3, 1.63], [2.1, 1.29], [2.1, 1.42]], "band's_warnings": ["neb_end_point"], "other_bands'_tops_eV": ["3.74", "3.18 (unfinished)", "3.84 (unfinished)", "4.32 (unfinished)"], "moved_with_spin": false, "rise_in_the_cell's_pressure_from_start_to_top_GPa": 1.12}, "notes_on_the_results": {"doubts": ["The motion across the top is chiefly that of other atoms, so the barrier of the hopping atom's own step may differ."]}}, {"cell": 2, "solution_energy_eV": {"r²SCAN": -1.42, "PBEsol": -1.72, "RPBE": -1.29}, "barrier_eV": {"r²SCAN": 1.29, "PBEsol": 1.58, "RPBE": 1.36}, "top_over_the_element_eV": {"r²SCAN": -0.13, "PBEsol": -0.14, "RPBE": 0.08}, "end_over_start_eV": {"r²SCAN": 0.76, "PBEsol": 0.94, "RPBE": 0.8}, "log10_of_the_hop's_rate_per_s": {"100 °C": {"r²SCAN": -4.5, "PBEsol": -8.4, "RPBE": -5.5, "spread": 3.9}, "400 °C": {"r²SCAN": 3.5, "PBEsol": 1.3, "RPBE": 2.9, "spread": 2.2}}, "host_settled_by_eV": {"r²SCAN": 0.25}, "in_r²SCAN": {"start's_distance_from_the_void_Å": 0.6, "at_the_start": {"neighbours": {"Si": {"count": 10, "shortest_Å": 2.79, "mean_Å": 3.0}, "W": {"count": 7, "shortest_Å": 2.98, "mean_Å": 3.52}}, "charge_e": 1.6, "volume_Å³": 13.9, "moment_μB": 0.0, "atoms_near": "Si -0.65 -1.83 2.00; Si 1.19 -0.16 -2.55; Si 1.27 -2.30 -1.18; Si 2.75 -1.09 0.30; W -0.76 0.59 2.82; Si 1.35 2.23 -1.46; Si -2.18 -0.85 -1.85; Si -1.41 2.35 1.20; Si 1.24 1.99 1.89; W -0.99 1.07 -2.72; Si -2.81 -1.49 0.38; W 2.04 -0.59 2.61; Si -1.05 -3.01 -1.12; Si -2.67 2.03 -0.90"}, "host_atoms_displaced_over_1_Å_at_the_start": {"Si": 1}, "rise_in_the_cell's_pressure_on_insertion_GPa": 0.87, "estimated_change_at_a_relaxed_volume_eV": {"solution_energy": -0.06, "barrier": -0.16}, "at_the_top": {"neighbours": {"Si": {"count": 9, "shortest_Å": 2.73, "mean_Å": 3.04}, "W": {"count": 5, "shortest_Å": 3.11, "mean_Å": 3.41}}, "charge_e": 1.62, "volume_Å³": 14.9, "moment_μB": 0.0}, "moving_most_across_the_top": "the guest", "at_the_end": {"neighbours": {"Si": {"count": 9, "shortest_Å": 2.67, "mean_Å": 2.88}, "W": {"count": 4, "shortest_Å": 3.11, "mean_Å": 3.23}}, "charge_e": 1.5, "volume_Å³": 13.7, "moment_μB": 0.0}, "jump_Å": 2.85, "neighbours_left_behind": 11, "other_atoms_that_moved_over_1_Å": ["Si 2.9", "Si 2.5", "Si 2.2", "Si 1.2", "Si 1.0"], "band": [[0.0, 0.0], [0.3, 0.02], [0.5, 0.21], [0.6, 0.64], [0.6, 0.69], [0.5, 0.12], [0.5, 0.68], [0.6, 0.86], [1.5, 1.4], [2.6, 1.05], [2.9, 0.85]], "band's_warnings": ["neb_end_point"], "other_bands'_tops_eV": ["2.62 (unfinished)", "2.70 (unfinished)"], "moved_with_spin": false, "rise_in_the_cell's_pressure_from_start_to_top_GPa": 1.26}}, {"cell": 2, "doubts": ["Some of these results are doubtful; see the notes after them."], "solution_energy_eV": {"r²SCAN": -1.53, "PBEsol": -1.97, "RPBE": -1.53}, "barrier_eV": {"r²SCAN": 2.09, "PBEsol": 1.93, "RPBE": 1.86}, "top_over_the_element_eV": {"r²SCAN": 0.56, "PBEsol": -0.04, "RPBE": 0.32}, "end_over_start_eV": {"r²SCAN": -0.06, "PBEsol": 0.31, "RPBE": 0.08}, "log10_of_the_hop's_rate_per_s": {"100 °C": {"r²SCAN": -15.4, "PBEsol": -13.1, "RPBE": -12.2, "spread": 3.2}, "400 °C": {"r²SCAN": -2.5, "PBEsol": -1.3, "RPBE": -0.7, "spread": 1.8}}, "host_settled_by_eV": {"r²SCAN": 0.26}, "in_r²SCAN": {"start's_distance_from_the_void_Å": 0.1, "at_the_start": {"neighbours": {"Si": {"count": 8, "shortest_Å": 2.76, "mean_Å": 2.87}, "W": {"count": 6, "shortest_Å": 3.1, "mean_Å": 3.36}}, "charge_e": 1.58, "volume_Å³": 14.1, "moment_μB": 0.0, "atoms_near": "Si -1.33 -2.40 -0.31; Si 2.38 0.80 1.18; Si 0.94 2.63 0.20; Si -2.48 1.06 -0.90; Si 0.70 -1.81 2.09; Si -0.81 0.17 2.84; Si 0.49 -2.10 -2.07; Si 2.61 -1.30 -0.77; W -1.72 -0.92 -2.40; W 2.54 1.33 -1.38; W 1.03 -3.26 0.11; W -0.60 2.86 -1.81; Si -1.94 -1.93 2.13; W -3.36 -0.98 0.25; W 0.80 2.01 2.82"}, "host_atoms_displaced_over_1_Å_at_the_start": {"Si": 6, "W": 1}, "rise_in_the_cell's_pressure_on_insertion_GPa": 1.02, "estimated_change_at_a_relaxed_volume_eV": {"solution_energy": -0.05, "barrier": -0.04}, "at_the_top": {"neighbours": {"Si": {"count": 8, "shortest_Å": 2.71, "mean_Å": 2.89}, "W": {"count": 7, "shortest_Å": 3.05, "mean_Å": 3.5}}, "charge_e": 1.56, "volume_Å³": 14.4, "moment_μB": 0.0, "atoms_near": "Si 2.27 1.12 0.99; Si -1.48 -2.40 -0.13; Si 0.26 2.74 0.65; Si 0.55 -1.75 2.17; Si 0.34 -2.12 -1.90; Si 2.45 -1.54 -0.60; Si -2.68 1.05 -0.73; W -1.87 -0.90 -2.24; Si -0.97 0.19 2.94; W 1.69 2.48 -1.37; W -0.96 2.85 -1.65; W 0.83 -3.39 0.28"}, "moving_most_across_the_top": "W, 3.3 Å from the guest", "at_the_end": {"neighbours": {"Si": {"count": 10, "shortest_Å": 2.82, "mean_Å": 2.97}, "W": {"count": 5, "shortest_Å": 3.0, "mean_Å": 3.41}}, "charge_e": 1.58, "volume_Å³": 14.2, "moment_μB": 0.0}, "jump_Å": 2.7, "neighbours_left_behind": 8, "other_atoms_that_moved_over_1_Å": ["W 2.7"], "band": [[0.0, 0.0], [0.1, 0.56], [0.1, 1.5], [0.2, 2.11], [0.3, 1.63], [0.3, 1.02], [0.5, 0.99], [1.3, 0.95], [2.0, 0.75], [2.6, 0.21], [2.7, -0.09]], "other_bands'_tops_eV": ["2.15", "2.15 (to no well)", "2.31 (unfinished)", "2.46 (unfinished)", "4.08 (unfinished)"], "moved_with_spin": false, "rise_in_the_cell's_pressure_from_start_to_top_GPa": 0.41}, "notes_on_the_results": {"doubts": ["The motion across the top is chiefly that of other atoms, so the barrier of the hopping atom's own step may differ."]}}, {"cell": 3, "solution_energy_eV": {"r²SCAN": -1.7, "PBEsol": -1.76, "RPBE": -1.54}, "barrier_eV": {"r²SCAN": 0.88, "PBEsol": 0.85, "RPBE": 0.79}, "top_over_the_element_eV": {"PBEsol": -0.91, "RPBE": -0.75}, "end_over_start_eV": {"r²SCAN": 0.42, "PBEsol": 0.38, "RPBE": 0.34}, "log10_of_the_hop's_rate_per_s": {"100 °C": {"r²SCAN": 1.0, "PBEsol": 1.4, "RPBE": 2.2, "spread": 1.2}, "400 °C": {"r²SCAN": 6.6, "PBEsol": 6.8, "RPBE": 7.2, "spread": 0.6}}, "in_r²SCAN": {"start's_distance_from_the_void_Å": 2.1, "at_the_start": {"neighbours": {"Si": {"count": 9, "shortest_Å": 2.76, "mean_Å": 2.99}, "W": {"count": 5, "shortest_Å": 2.91, "mean_Å": 3.22}}, "charge_e": 1.6, "volume_Å³": 14.2, "moment_μB": 0.0, "atoms_near": "Si 2.72 -0.03 0.49; Si -0.90 0.09 -2.66; Si -0.32 1.37 2.44; W -1.10 -2.17 -1.60; Si -0.61 2.86 0.39; Si -2.90 -0.09 -0.77; Si -0.93 2.23 -1.90; Si 1.06 -2.29 1.79; Si -1.01 -2.91 0.77; Si 1.17 -2.88 -0.79; W 1.84 2.46 1.14; W 1.76 -0.21 2.77; W -2.68 1.27 1.44; W -0.98 -1.31 2.92"}, "host_atoms_displaced_over_1_Å_at_the_start": {"Si": 12, "W": 2}, "rise_in_the_cell's_pressure_on_insertion_GPa": 3.17, "estimated_change_at_a_relaxed_volume_eV": {"solution_energy": -0.28, "barrier": -0.02}, "at_the_top": {"neighbours": {"Si": {"count": 8, "shortest_Å": 2.58, "mean_Å": 3.02}, "W": {"count": 6, "shortest_Å": 3.14, "mean_Å": 3.56}}, "charge_e": 1.63, "volume_Å³": 15.1, "moment_μB": 0.0}, "moving_most_across_the_top": "the guest", "at_the_end": {"neighbours": {"Si": {"count": 10, "shortest_Å": 2.63, "mean_Å": 3.04}, "W": {"count": 5, "shortest_Å": 3.19, "mean_Å": 3.35}}, "charge_e": 1.58, "volume_Å³": 14.6, "moment_μB": 0.0}, "jump_Å": 2.07, "neighbours_left_behind": 7, "other_atoms_that_moved_over_1_Å": ["Si 1.3"], "band": [[0.0, 0.0], [0.0, 0.19], [0.1, 0.33], [0.5, 0.58], [1.1, 0.9], [1.7, 0.68], [2.1, 0.51]], "other_bands'_tops_eV": ["0.90", "1.08", "3.61 (unfinished)"], "moved_with_spin": false, "rise_in_the_cell's_pressure_from_start_to_top_GPa": 0.12}}, {"cell": 3, "took_the_site_of_a_host_atom": "Si", "solution_energy_eV": {"r²SCAN": -1.18, "PBEsol": -1.22, "RPBE": -0.99}, "end_over_start_eV": {"PBEsol": 1.5, "RPBE": 1.36}, "log10_of_the_hop's_rate_per_s": {"100 °C": {"r²SCAN": -11.4, "PBEsol": -5.9, "RPBE": -4.5, "spread": 6.9}, "400 °C": {"r²SCAN": -0.3, "PBEsol": 2.7, "RPBE": 3.5, "spread": 3.8}}, "in_r²SCAN": {"start's_distance_from_the_void_Å": 2.4, "at_the_start": {"neighbours": {"Si": {"count": 12, "shortest_Å": 2.79, "mean_Å": 3.07}, "W": {"count": 6, "shortest_Å": 2.91, "mean_Å": 3.28}}, "charge_e": 1.55, "volume_Å³": 13.5, "moment_μB": 0.0, "atoms_near": "Si 0.43 -0.86 -2.61; Si 2.76 0.01 -0.45; Si 1.09 -2.52 -0.67; W -0.39 0.46 2.84; Si 2.07 0.44 2.06; Si 0.57 2.80 -0.87; W -2.82 -0.26 1.00; Si 0.48 2.56 1.60; W 1.62 1.23 -2.37; Si -1.15 -2.11 2.01; Si -1.89 2.09 1.41; Si -1.76 -2.57 -0.42; W -2.10 -0.84 -2.26; Si -2.89 1.22 -0.98; Si -1.00 1.55 -2.78; Si 1.10 -1.73 2.66"}, "host_atoms_displaced_over_1_Å_at_the_start": {"Si": 3}, "rise_in_the_cell's_pressure_on_insertion_GPa": 2.6, "estimated_change_at_a_relaxed_volume_eV": {"solution_energy": -0.19, "barrier": -0.16}, "at_the_top": {"neighbours": {"Si": {"count": 10, "shortest_Å": 2.66, "mean_Å": 2.95}, "W": {"count": 4, "shortest_Å": 3.15, "mean_Å": 3.23}}, "charge_e": 1.56, "volume_Å³": 13.7, "moment_μB": 0.0, "atoms_near": "Si 0.95 -1.45 2.01; Si -2.05 -0.58 -1.76; Si 0.01 1.51 -2.32; Si 2.72 -0.44 -0.49; Si -2.74 0.40 0.51; Si 0.48 1.72 2.22; W -1.10 -2.75 -1.08; Si -1.68 0.72 2.59; Si -1.11 -2.59 1.46; Si -1.01 2.98 0.54; W 2.63 0.58 1.82; W -2.23 1.91 -1.40; W 1.82 -0.07 -2.73; Si 1.81 2.77 0.42"}, "moving_most_across_the_top": "Si, 2.8 Å from the guest", "at_the_end": {"neighbours": {"Si": {"count": 9, "shortest_Å": 2.63, "mean_Å": 2.98}, "W": {"count": 6, "shortest_Å": 3.02, "mean_Å": 3.44}}, "charge_e": 1.58, "volume_Å³": 13.9, "moment_μB": 0.0}, "jump_Å": 3.24, "neighbours_left_behind": 11, "other_atoms_that_moved_over_1_Å": ["Si 4.1", "Si 2.9", "Si 2.6", "Si 1.3", "Si 1.3", "W 1.1"], "band": [[0.0, 0.0], [0.7, 1.12], [1.1, 0.96], [1.4, 1.0], [1.6, 1.03], [1.7, 1.12], [1.8, 1.16], [1.8, 0.1], [2.2, 1.14], [2.9, 1.72], [3.2, 1.63]], "other_bands'_tops_eV": ["2.81 (unfinished)", "2.94 (unfinished)"], "moved_with_spin": false, "rise_in_the_cell's_pressure_from_start_to_top_GPa": 0.92}}], "run_times": ["a search for paths on the learned potential PET-MAD-S 1.6 (109 atoms): 7,899 s on 16 vCPUs (AMD EPYC).", "r²SCAN relaxations and elastic bands in our DFT code, for a guest in a void, 18 runs (109 atoms): 23 to 126 s each on one H100.", "searches for saddles and their ends with a learned potential, and not DFT, 9 runs (109 atoms): 22 to 63 s each on one shared H100.", "a search for paths on the learned potential PET-MAD-S 1.6, 3 runs (109 atoms): 1,927 to 3,908 s each on 4 vCPUs (AMD EPYC).", "searches for lower electronic states, and single points in r²SCAN, PBEsol and RPBE, in our DFT code, 9 runs (108 to 109 atoms): 27 to 81 s each on one H100.", "r²SCAN relaxation of an element's crystal in our DFT code (2 atoms): 22 s on 8 vCPUs (AMD EPYC).", "PBEsol relaxation of an element's crystal in our DFT code (2 atoms): 14 s on 8 vCPUs (AMD EPYC).", "RPBE relaxation of an element's crystal in our DFT code (2 atoms): 13 s on 8 vCPUs (AMD EPYC).", "searches for lower electronic states, and single points in r²SCAN, PBEsol and RPBE, in our DFT code, 2 runs (108 atoms): 21 to 27 s each on one H200."]}